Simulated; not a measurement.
{"material": "amorphous HfTiO₄ on InGaAs₂", "family": "amorphous insulators on silicon, germanium and other cubic channels", "design": {"channel": "InGaAs2", "host": "Ti", "guest": "Hf", "share": 0.5, "nitrogen": 0}, "what": "one periodic stack of amorphous HfTiO₄ and InGaAs₂(001), with two interfaces", "formula": "Ga24Hf23In24Ti23As40O104", "method": "A stack is periodic, with two abrupt interfaces on InGaAs₂(001), and has no native oxide, interlayer, hydrogen or fixed charge. Both of the channel's faces end in Ga and In. The insulator has just enough extra anions to take the electrons of the faces' cut bonds. The channel is an unstrained, ordered cell of eight atoms, and not a random alloy. The insulator was melted and quenched between the faces by the learned potential PET-MAD, with every mass set to 25 u, under restraints that keep the channel whole, its back bonds free of anions, the anions apart and the film unpolarised. Then r²SCAN relaxed it for up to about eight steps at one k-point, with the channel's inner planes held, and lined up the two sides by the potentials at their atoms. The insulator's edges are medians over 6 cells of the glass alone, which PET-MAD quenched and r²SCAN relaxed. They are from PBE0 with 1/ε∞ of exact exchange, in one snapshot of PET-MAD's zero-point and 300 K vibrations. The channel's edges are HSE06's at r²SCAN's lattice, with the valence edge raised as spin–orbit coupling raises r²SCAN's. The code is our DFT code, but for the channel's lattice and spin–orbit shift and the glass's ε∞, which are VASP's.", "check_against_measurements": {"summary": "This method failed its check, against internal photoemission from one group on 12 channels and photoemission from seven groups on silicon. Between channels, a change in the insulator's conduction edge over the channel's valence edge was 0.68 eV off (root mean square), where 0.5 was allowed and predicting no change gives 0.70. A change of insulator was 0.69 eV off for electrons, against 0.64, and 0.87 for holes, against 0.92. Without silica, both were about twice as far off as predicting no change. Against internal photoemission, the conduction edges of insulators other than silica lay 0.5 eV too low on silicon, on average, and 0.5 eV too high on germanium. Barriers for holes were 0.7 eV too high on average, and Al₂O₃'s and HfO₂'s on silicon 0.9 to 2.3 eV too high. Nine of the alloy channels weren't compared, SiGe among them. The channel's gap, which the barrier for electrons subtracts, is unchecked, as are the density, the permittivity and the bonds.", "properties": {}}, "caveats": ["The potential feels no long-range field, and it sets where the ions near the interface end up, and so the interface's dipole. Melting eight pairs again in r²SCAN moved their mean barriers by up to 0.7 eV, and the standard errors leave that out.", "A stack has a gap if r²SCAN gives it over 0.3 eV at its one k-point. The others are averaged in, and the mean is unsound if they are the majority.", "By our own rule, a cell is partly crystallised if its cations' strongest Bragg peak is over half a perfect crystal's. Glassy ones have 0.15 to 0.4 of it, and some lie between.", "The hybrid's gaps of these glasses can miss those of real films by about 2 eV either way. Silica's is 9.9 eV against a measured 8.9 (Afanas'ev and Stesmans, 2000)."], "against_photoemission": "This very pair wasn't compared. In the check's HfO₂ on InGaAs₂, the insulator's conduction edge over the channel's valence edge is within 0.1 eV of one group's measured value, and the barrier for holes is 0.55 eV above what follows from that group's gap of the insulator. This design may miss by another amount.", "this_stack": {"electron_barrier_ev": 1.805, "hole_barrier_ev": 2.807, "r2scan_gap_at_one_k_point_ev": 1.335}, "mean_of_all_stacks": {"electron_barrier_ev": 1.813, "hole_barrier_ev": 2.796, "percent_with_a_gap": 100.0}, "partly_crystallised": false, "strongest_bragg_peak_of_the_cations": 0.218, "mean_atom_of_the_channel_faces": {"bonds_to_insulator_anions": 2.375, "bonds_to_insulator_cations": 0.188, "bonds_along_the_face": 0.0, "share_with_under_four_bonds": 0.0}, "largest_force_left_ev_angstrom": 0.385, "quench_ps": 13.8, "structure_from_learned_potential": {"lattice_angstrom": [[11.782, 0.0, 0.0], [0.0, 11.782, 0.0], [0.0, 0.0, 30.642]], "sites_fractional": [["Ga", 0.9719, 0.9987, 0.4714], ["In", 0.2385, 0.2676, 0.4899], ["Ga", 0.9919, 0.4923, 0.4692], ["In", 0.268, 0.7815, 0.4897], ["Ga", 0.4937, 0.9829, 0.4753], ["In", 0.773, 0.2758, 0.4695], ["Ga", 0.4497, 0.4732, 0.4897], ["In", 0.7789, 0.7464, 0.4993], ["As", 0.1177, 0.3686, 0.4288], ["As", 0.3763, 0.1297, 0.439], ["As", 0.1123, 0.8731, 0.4361], ["As", 0.3752, 0.6276, 0.4403], ["As", 0.6022, 0.3872, 0.438], ["As", 0.8889, 0.1354, 0.4217], ["As", 0.623, 0.8515, 0.4368], ["As", 0.8821, 0.6388, 0.4329], ["Ga", 0.0091, 0.2544, 0.3792], ["In", 0.2502, 0.0033, 0.387], ["Ga", 0.0018, 0.7521, 0.3839], ["In", 0.2521, 0.504, 0.3855], ["Ga", 0.4985, 0.2491, 0.3885], ["In", 0.7401, 0.9934, 0.3867], ["Ga", 0.5005, 0.7442, 0.3873], ["In", 0.7451, 0.5048, 0.3871], ["As", 0.1151, 0.125, 0.3364], ["As", 0.385, 0.375, 0.3364], ["As", 0.1151, 0.625, 0.3364], ["As", 0.385, 0.875, 0.3364], ["As", 0.6151, 0.125, 0.3364], ["As", 0.885, 0.375, 0.3364], ["As", 0.6151, 0.625, 0.3364], ["As", 0.885, 0.875, 0.3364], ["Ga", 0.0, 0.0, 0.2884], ["In", 0.25, 0.25, 0.2884], ["Ga", 0.0, 0.5, 0.2884], ["In", 0.25, 0.75, 0.2884], ["Ga", 0.5, 0.0, 0.2884], ["In", 0.75, 0.25, 0.2884], ["Ga", 0.5, 0.5, 0.2884], ["In", 0.75, 0.75, 0.2884], ["As", 0.1151, 0.375, 0.2403], ["As", 0.385, 0.125, 0.2403], ["As", 0.1151, 0.875, 0.2403], ["As", 0.385, 0.625, 0.2403], ["As", 0.6151, 0.375, 0.2403], ["As", 0.885, 0.125, 0.2403], ["As", 0.6151, 0.875, 0.2403], ["As", 0.885, 0.625, 0.2403], ["Ga", 0.0, 0.25, 0.1922], ["In", 0.25, 0.0, 0.1922], ["Ga", 0.0, 0.75, 0.1922], ["In", 0.25, 0.5, 0.1922], ["Ga", 0.5, 0.25, 0.1922], ["In", 0.75, 0.0, 0.1922], ["Ga", 0.5, 0.75, 0.1922], ["In", 0.75, 0.5, 0.1922], ["As", 0.1151, 0.125, 0.1442], ["As", 0.385, 0.375, 0.1442], ["As", 0.1151, 0.625, 0.1442], ["As", 0.385, 0.875, 0.1442], ["As", 0.6151, 0.125, 0.1442], ["As", 0.885, 0.375, 0.1442], ["As", 0.6151, 0.625, 0.1442], ["As", 0.885, 0.875, 0.1442], ["Ga", 0.0011, 0.004, 0.0952], ["In", 0.2445, 0.2566, 0.0933], ["Ga", 0.0039, 0.4962, 0.0974], ["In", 0.2479, 0.7508, 0.0957], ["Ga", 0.5083, 0.9954, 0.0987], ["In", 0.7481, 0.2487, 0.0927], ["Ga", 0.4952, 0.5048, 0.0941], ["In", 0.7541, 0.7467, 0.0965], ["As", 0.1124, 0.3885, 0.0424], ["As", 0.3992, 0.1266, 0.0524], ["As", 0.1192, 0.8837, 0.0475], ["As", 0.3878, 0.6381, 0.0459], ["As", 0.6077, 0.3746, 0.0415], ["As", 0.8897, 0.1268, 0.0431], ["As", 0.6414, 0.8932, 0.051], ["As", 0.8951, 0.622, 0.0506], ["Ga", 0.9767, 0.2784, 0.9949], ["In", 0.2885, 0.9854, 0.0048], ["Ga", 0.0105, 0.747, 0.0012], ["In", 0.2493, 0.5211, 0.993], ["Ga", 0.5273, 0.2111, 0.9966], ["In", 0.7836, 0.9907, 0.9871], ["Ga", 0.5127, 0.7895, 0.0057], ["In", 0.7668, 0.4914, 0.0034], ["O", 0.1327, 0.6716, 0.9727], ["O", 0.6185, 0.5176, 0.7158], ["Ti", 0.4826, 0.654, 0.9165], ["Ti", 0.8595, 0.0083, 0.8009], ["O", 0.7184, 0.5934, 0.5293], ["O", 0.1147, 0.2462, 0.5353], ["O", 0.7221, 0.2557, 0.7273], ["O", 0.9061, 0.3289, 0.5893], ["Hf", 0.589, 0.3309, 0.7565], ["O", 0.8669, 0.7881, 0.8821], ["O", 0.794, 0.5771, 0.944], ["O", 0.7682, 0.0206, 0.5793], ["O", 0.981, 0.5803, 0.6728], ["Ti", 0.4973, 0.8911, 0.5673], ["O", 0.9079, 0.0068, 0.8541], ["O", 0.1361, 0.6503, 0.7432], ["O", 0.4526, 0.1781, 0.9431], ["O", 0.3689, 0.0009, 0.8836], ["O", 0.9644, 0.2761, 0.6894], ["O", 0.4152, 0.113, 0.631], ["O", 0.4374, 0.8583, 0.6726], ["Ti", 0.7226, 0.0544, 0.5178], ["Hf", 0.6068, 0.0626, 0.818], ["Ti", 0.8007, 0.2279, 0.6798], ["O", 0.8571, 0.3621, 0.9663], ["O", 0.6232, 0.1177, 0.8826], ["O", 0.3973, 0.8887, 0.5101], ["O", 0.6758, 0.9069, 0.9402], ["O", 0.8068, 0.4138, 0.6694], ["Ti", 0.9538, 0.4385, 0.697], ["Ti", 0.9936, 0.7489, 0.7522], ["Hf", 0.6285, 0.439, 0.856], ["O", 0.173, 0.4829, 0.8355], ["O", 0.1991, 0.8643, 0.8667], ["Hf", 0.387, 0.4699, 0.6078], ["O", 0.63, 0.9826, 0.7034], ["O", 0.8243, 0.1812, 0.5255], ["O", 0.2964, 0.362, 0.964], ["Ti", 0.7208, 0.1991, 0.9169], ["Ti", 0.2777, 0.3624, 0.7059], ["Ti", 0.0482, 0.5519, 0.859], ["O", 0.5531, 0.9234, 0.8603], ["O", 0.2926, 0.6963, 0.8229], ["Ti", 0.2244, 0.9874, 0.9086], ["O", 0.4496, 0.9178, 0.9742], ["O", 0.8537, 0.8877, 0.6388], ["O", 0.0447, 0.3188, 0.7784], ["Ti", 0.2013, 0.8165, 0.6115], ["O", 0.5333, 0.4629, 0.797], ["O", 0.3603, 0.3695, 0.515], ["Ti", 0.6999, 0.5271, 0.6614], ["Ti", 0.6021, 0.6072, 0.5692], ["O", 0.7367, 0.3783, 0.8035], ["Ti", 0.245, 0.0299, 0.7501], ["O", 0.5175, 0.3543, 0.6134], ["O", 0.3241, 0.3306, 0.6427], ["Ti", 0.4605, 0.2553, 0.6502], ["O", 0.5114, 0.601, 0.6306], ["O", 0.3958, 0.7716, 0.8945], ["O", 0.2176, 0.228, 0.7076], ["O", 0.3206, 0.5335, 0.6673], ["Hf", 0.4257, 0.6853, 0.6797], ["O", 0.4908, 0.9642, 0.7823], ["O", 0.0109, 0.0296, 0.528], ["Hf", 0.7643, 0.7489, 0.9304], ["O", 0.0419, 0.2226, 0.9444], ["O", 0.7212, 0.9202, 0.8035], ["O", 0.575, 0.691, 0.9642], ["O", 0.1327, 0.4379, 0.696], ["O", 0.5711, 0.9999, 0.5307], ["O", 0.2365, 0.5111, 0.5809], ["O", 0.6621, 0.3444, 0.9083], ["O", 0.2659, 0.7399, 0.6617], ["O", 0.9566, 0.5746, 0.5817], ["Hf", 0.8413, 0.4655, 0.5634], ["O", 0.7648, 0.5298, 0.8655], ["Hf", 0.0075, 0.9719, 0.664], ["O", 0.1985, 0.7439, 0.5525], ["O", 0.9416, 0.1292, 0.7746], ["O", 0.6485, 0.1321, 0.9689], ["O", 0.7628, 0.1367, 0.8117], ["O", 0.2769, 0.4001, 0.7673], ["Hf", 0.5299, 0.9993, 0.9225], ["O", 0.8961, 0.4611, 0.7487], ["O", 0.5496, 0.752, 0.7227], ["O", 0.0904, 0.5611, 0.5076], ["Hf", 0.9115, 0.9341, 0.5695], ["O", 0.0075, 0.8074, 0.6939], ["O", 0.6948, 0.6582, 0.8007], ["O", 0.8809, 0.8179, 0.975], ["O", 0.2664, 0.9135, 0.7841], ["O", 0.1014, 0.0279, 0.7194], ["O", 0.7739, 0.6546, 0.6525], ["O", 0.8655, 0.7706, 0.5635], ["O", 0.0831, 0.6946, 0.8849], ["Hf", 0.8908, 0.2758, 0.8149], ["O", 0.8656, 0.6842, 0.7484], ["O", 0.5431, 0.2092, 0.7953], ["O", 0.3373, 0.6071, 0.9397], ["Hf", 0.1831, 0.2973, 0.8208], ["Ti", 0.64, 0.795, 0.8332], ["Hf", 0.9262, 0.7165, 0.6288], ["Ti", 0.1229, 0.5989, 0.5622], ["O", 0.2744, 0.2644, 0.8744], ["O", 0.1962, 0.9595, 0.6461], ["Ti", 0.3085, 0.2405, 0.9318], ["O", 0.6957, 0.4939, 0.6002], ["O", 0.8446, 0.1009, 0.9323], ["O", 0.9874, 0.077, 0.61], ["O", 0.0411, 0.2239, 0.8517], ["O", 0.8292, 0.9334, 0.5016], ["Ti", 0.9787, 0.146, 0.9015], ["O", 1.0, 0.4943, 0.9134], ["Hf", 0.977, 0.1933, 0.5612], ["O", 0.8775, 0.4158, 0.5013], ["O", 0.3849, 0.6152, 0.742], ["O", 0.2398, 0.1029, 0.9513], ["O", 0.0417, 0.8624, 0.6078], ["O", 0.6885, 0.1744, 0.6447], ["Ti", 0.5109, 0.9158, 0.7247], ["Hf", 0.5525, 0.618, 0.7661], ["O", 0.6352, 0.726, 0.885], ["O", 0.4633, 0.3098, 0.7088], ["O", 0.5754, 0.9402, 0.6139], ["O", 0.978, 0.8721, 0.7938], ["O", 0.3485, 0.8829, 0.5967], ["O", 0.482, 0.5316, 0.5476], ["Hf", 0.7149, 0.0034, 0.6443], ["Hf", 0.1562, 0.6043, 0.6784], ["O", 0.8506, 0.2684, 0.8824], ["O", 0.5103, 0.5323, 0.8842], ["Hf", 0.84, 0.557, 0.7986], ["O", 0.8635, 0.0754, 0.6839], ["Hf", 0.3715, 0.856, 0.8342], ["O", 0.6649, 0.1119, 0.4698], ["Hf", 0.0105, 0.8583, 0.8602], ["Ti", 0.8593, 0.4453, 0.9092], ["Ti", 0.3526, 0.9827, 0.6495], ["O", 0.5707, 0.7574, 0.5591], ["Hf", 0.2534, 0.5776, 0.7837], ["O", 0.0665, 0.0053, 0.8999], ["Hf", 0.0588, 0.196, 0.7341], ["O", 0.2284, 0.8772, 0.9504], ["O", 0.9861, 0.6426, 0.8137], ["O", 0.5037, 0.7495, 0.8102], ["Hf", 0.2268, 0.7287, 0.9183], ["O", 0.2068, 0.1521, 0.7856], ["O", 0.3674, 0.0213, 0.7119], ["O", 0.1056, 0.6756, 0.6205], ["O", 0.9361, 0.4421, 0.8388]]}, "structure_after_r2scan": {"lattice_angstrom": [[11.782, 0.0, 0.0], [0.0, 11.782, 0.0], [0.0, 0.0, 30.642]], "sites_fractional": [["Ga", 0.9647, 0.9971, 0.4714], ["In", 0.2369, 0.2656, 0.4919], ["Ga", 0.9901, 0.487, 0.4674], ["In", 0.2628, 0.7778, 0.4885], ["Ga", 0.4905, 0.9809, 0.4755], ["In", 0.7676, 0.271, 0.4689], ["Ga", 0.4426, 0.4714, 0.4936], ["In", 0.7643, 0.7434, 0.5007], ["As", 0.1183, 0.3634, 0.4287], ["As", 0.3745, 0.1306, 0.4403], ["As", 0.1073, 0.8717, 0.4362], ["As", 0.3723, 0.6227, 0.4413], ["As", 0.5948, 0.3857, 0.44], ["As", 0.885, 0.1336, 0.4212], ["As", 0.6194, 0.8494, 0.437], ["As", 0.8797, 0.6389, 0.4345], ["Ga", 0.0068, 0.2516, 0.3791], ["In", 0.2473, 0.0022, 0.3877], ["Ga", 0.999, 0.7496, 0.3841], ["In", 0.2502, 0.502, 0.3856], ["Ga", 0.4965, 0.2486, 0.3885], ["In", 0.7379, 0.9896, 0.3864], ["Ga", 0.499, 0.7421, 0.3871], ["In", 0.7429, 0.5045, 0.3886], ["As", 0.1151, 0.125, 0.3364], ["As", 0.385, 0.375, 0.3364], ["As", 0.1151, 0.625, 0.3364], ["As", 0.385, 0.875, 0.3364], ["As", 0.6151, 0.125, 0.3364], ["As", 0.885, 0.375, 0.3364], ["As", 0.6151, 0.625, 0.3364], ["As", 0.885, 0.875, 0.3364], ["Ga", 0.0, 0.0, 0.2884], ["In", 0.25, 0.25, 0.2884], ["Ga", 0.0, 0.5, 0.2884], ["In", 0.25, 0.75, 0.2884], ["Ga", 0.5, 0.0, 0.2884], ["In", 0.75, 0.25, 0.2884], ["Ga", 0.5, 0.5, 0.2884], ["In", 0.75, 0.75, 0.2884], ["As", 0.1151, 0.375, 0.2403], ["As", 0.385, 0.125, 0.2403], ["As", 0.1151, 0.875, 0.2403], ["As", 0.385, 0.625, 0.2403], ["As", 0.6151, 0.375, 0.2403], ["As", 0.885, 0.125, 0.2403], ["As", 0.6151, 0.875, 0.2403], ["As", 0.885, 0.625, 0.2403], ["Ga", 0.0, 0.25, 0.1922], ["In", 0.25, 0.0, 0.1922], ["Ga", 0.0, 0.75, 0.1922], ["In", 0.25, 0.5, 0.1922], ["Ga", 0.5, 0.25, 0.1922], ["In", 0.75, 0.0, 0.1922], ["Ga", 0.5, 0.75, 0.1922], ["In", 0.75, 0.5, 0.1922], ["As", 0.1151, 0.125, 0.1442], ["As", 0.385, 0.375, 0.1442], ["As", 0.1151, 0.625, 0.1442], ["As", 0.385, 0.875, 0.1442], ["As", 0.6151, 0.125, 0.1442], ["As", 0.885, 0.375, 0.1442], ["As", 0.6151, 0.625, 0.1442], ["As", 0.885, 0.875, 0.1442], ["Ga", 0.0011, 0.0033, 0.0945], ["In", 0.2475, 0.2532, 0.0927], ["Ga", 0.0052, 0.4948, 0.0967], ["In", 0.2486, 0.7495, 0.095], ["Ga", 0.508, 0.9953, 0.0974], ["In", 0.7478, 0.2477, 0.0921], ["Ga", 0.4961, 0.5035, 0.0936], ["In", 0.7529, 0.748, 0.0961], ["As", 0.1122, 0.3817, 0.0419], ["As", 0.3977, 0.1219, 0.0496], ["As", 0.1174, 0.8805, 0.0463], ["As", 0.3863, 0.6329, 0.0447], ["As", 0.6042, 0.3702, 0.0407], ["As", 0.8863, 0.1214, 0.0425], ["As", 0.6381, 0.89, 0.0488], ["As", 0.8939, 0.6207, 0.0508], ["Ga", 0.9746, 0.2708, 0.9949], ["In", 0.2865, 0.9783, 0.0016], ["Ga", 0.008, 0.7418, 0.0006], ["In", 0.2509, 0.508, 0.9924], ["Ga", 0.5285, 0.2034, 0.9941], ["In", 0.7811, 0.9838, 0.9853], ["Ga", 0.5095, 0.7818, 0.0038], ["In", 0.7653, 0.4882, 0.0044], ["O", 0.1277, 0.6649, 0.9716], ["O", 0.6192, 0.4995, 0.715], ["Ti", 0.4774, 0.6411, 0.9149], ["Ti", 0.8588, 0.9957, 0.7967], ["O", 0.7144, 0.585, 0.5292], ["O", 0.1171, 0.2433, 0.538], ["O", 0.7233, 0.2448, 0.7274], ["O", 0.9071, 0.3284, 0.5887], ["Hf", 0.5849, 0.3176, 0.7537], ["O", 0.873, 0.7775, 0.8815], ["O", 0.7939, 0.5719, 0.9442], ["O", 0.7595, 0.0206, 0.5797], ["O", 0.9824, 0.5603, 0.664], ["Ti", 0.494, 0.8807, 0.5653], ["O", 0.9114, 0.9932, 0.8489], ["O", 0.1369, 0.6306, 0.7305], ["O", 0.455, 0.1597, 0.941], ["O", 0.367, 0.9857, 0.8801], ["O", 0.9561, 0.26, 0.6864], ["O", 0.4215, 0.096, 0.6284], ["O", 0.4254, 0.8377, 0.673], ["Ti", 0.7159, 0.0542, 0.5187], ["Hf", 0.6058, 0.0467, 0.8158], ["Ti", 0.7895, 0.2209, 0.6776], ["O", 0.8579, 0.36, 0.9678], ["O", 0.6196, 0.1012, 0.8807], ["O", 0.3939, 0.8831, 0.5085], ["O", 0.6714, 0.8981, 0.9383], ["O", 0.7966, 0.3981, 0.6663], ["Ti", 0.9482, 0.4236, 0.6895], ["Ti", 0.9951, 0.7327, 0.7462], ["Hf", 0.6334, 0.4314, 0.8535], ["O", 0.1758, 0.47, 0.8299], ["O", 0.1961, 0.8512, 0.8638], ["Hf", 0.3644, 0.4264, 0.5964], ["O", 0.6241, 0.9651, 0.7024], ["O", 0.8209, 0.1792, 0.5258], ["O", 0.3, 0.3473, 0.9627], ["Ti", 0.7196, 0.1856, 0.914], ["Ti", 0.2787, 0.3416, 0.6997], ["Ti", 0.0495, 0.5369, 0.8533], ["O", 0.5517, 0.9058, 0.8577], ["O", 0.2852, 0.6888, 0.8118], ["Ti", 0.2209, 0.9756, 0.905], ["O", 0.445, 0.9077, 0.9718], ["O", 0.8464, 0.8832, 0.6365], ["O", 0.0452, 0.307, 0.7761], ["Ti", 0.1973, 0.8084, 0.609], ["O", 0.5321, 0.4459, 0.7956], ["O", 0.3454, 0.3756, 0.5269], ["Ti", 0.6913, 0.5199, 0.6586], ["Ti", 0.5992, 0.6001, 0.5707], ["O", 0.7403, 0.3691, 0.801], ["Ti", 0.2415, 0.0224, 0.7457], ["O", 0.5129, 0.3415, 0.6067], ["O", 0.3239, 0.298, 0.6366], ["Ti", 0.4752, 0.2359, 0.6456], ["O", 0.5431, 0.6032, 0.6332], ["O", 0.3889, 0.754, 0.89], ["O", 0.2179, 0.2062, 0.7039], ["O", 0.3347, 0.5052, 0.6608], ["Hf", 0.4273, 0.6626, 0.6761], ["O", 0.4869, 0.9426, 0.7812], ["O", 0.0062, 0.0281, 0.5276], ["Hf", 0.7652, 0.7428, 0.9286], ["O", 0.0375, 0.2111, 0.9446], ["O", 0.7199, 0.9061, 0.8012], ["O", 0.5688, 0.6826, 0.962], ["O", 0.1338, 0.4115, 0.6879], ["O", 0.5646, 0.9961, 0.5312], ["O", 0.1991, 0.5001, 0.5935], ["O", 0.6633, 0.3316, 0.9043], ["O", 0.2712, 0.7091, 0.6503], ["O", 0.9487, 0.5744, 0.5761], ["Hf", 0.8368, 0.4596, 0.5604], ["O", 0.773, 0.5162, 0.8649], ["Hf", 0.001, 0.9659, 0.6617], ["O", 0.1938, 0.7334, 0.5503], ["O", 0.9385, 0.12, 0.7711], ["O", 0.659, 0.1386, 0.9689], ["O", 0.7616, 0.1215, 0.8103], ["O", 0.2749, 0.3847, 0.76], ["Hf", 0.5222, 0.9832, 0.9182], ["O", 0.8996, 0.4511, 0.7421], ["O", 0.548, 0.7344, 0.7209], ["O", 0.094, 0.5466, 0.5065], ["Hf", 0.9038, 0.9329, 0.5685], ["O", 0.9942, 0.8001, 0.6898], ["O", 0.6944, 0.6381, 0.7988], ["O", 0.8764, 0.8119, 0.9746], ["O", 0.2608, 0.9088, 0.7812], ["O", 0.0939, 0.0194, 0.7164], ["O", 0.7752, 0.6422, 0.652], ["O", 0.8572, 0.7696, 0.5627], ["O", 0.0854, 0.6779, 0.8807], ["Hf", 0.8919, 0.2632, 0.8134], ["O", 0.8654, 0.6701, 0.7443], ["O", 0.5434, 0.1911, 0.7912], ["O", 0.3328, 0.5948, 0.9385], ["Hf", 0.1832, 0.2853, 0.8182], ["Ti", 0.6377, 0.7792, 0.8305], ["Hf", 0.9185, 0.714, 0.6274], ["Ti", 0.1085, 0.5945, 0.5607], ["O", 0.2765, 0.2538, 0.872], ["O", 0.1984, 0.941, 0.647], ["Ti", 0.3128, 0.2283, 0.929], ["O", 0.6936, 0.4798, 0.5977], ["O", 0.8429, 0.0858, 0.9289], ["O", 0.9819, 0.0764, 0.6098], ["O", 0.0435, 0.2127, 0.8498], ["O", 0.8217, 0.935, 0.5017], ["Ti", 0.9784, 0.137, 0.9004], ["O", 0.9997, 0.4793, 0.9089], ["Hf", 0.9757, 0.1913, 0.5611], ["O", 0.8761, 0.4085, 0.499], ["O", 0.3863, 0.5931, 0.7376], ["O", 0.2396, 0.0929, 0.9474], ["O", 0.0378, 0.8654, 0.6048], ["O", 0.6623, 0.1671, 0.6466], ["Ti", 0.5057, 0.8957, 0.7233], ["Hf", 0.551, 0.6008, 0.764], ["O", 0.6395, 0.7141, 0.8827], ["O", 0.4676, 0.2932, 0.7036], ["O", 0.5675, 0.9234, 0.6139], ["O", 0.9769, 0.8551, 0.7893], ["O", 0.3457, 0.8725, 0.5941], ["O", 0.472, 0.5314, 0.5503], ["Hf", 0.7048, 0.9951, 0.6436], ["Hf", 0.1617, 0.5716, 0.663], ["O", 0.8539, 0.2563, 0.8813], ["O", 0.5142, 0.521, 0.8833], ["Hf", 0.8434, 0.5413, 0.7931], ["O", 0.8477, 0.0679, 0.68], ["Hf", 0.366, 0.8389, 0.8291], ["O", 0.6558, 0.1147, 0.4716], ["Hf", 0.0116, 0.8461, 0.8555], ["Ti", 0.8574, 0.4392, 0.9111], ["Ti", 0.3552, 0.967, 0.6477], ["O", 0.5743, 0.7505, 0.555], ["Hf", 0.2459, 0.564, 0.7747], ["O", 0.0639, 0.9942, 0.8974], ["Hf", 0.0573, 0.1892, 0.731], ["O", 0.2247, 0.8679, 0.9478], ["O", 0.9926, 0.6276, 0.8075], ["O", 0.5015, 0.7287, 0.8088], ["Hf", 0.221, 0.7167, 0.9176], ["O", 0.2057, 0.142, 0.7825], ["O", 0.3688, 0.0089, 0.7099], ["O", 0.0918, 0.6803, 0.6176], ["O", 0.9417, 0.4292, 0.8313]]}, "definitions": "The barrier for holes is the channel's valence edge less the insulator's, and that for electrons is the insulator's conduction edge less the channel's. By our own rule, the glass's valence edge passes over one filled level for every 20 anions, which in oxides usually puts it 0.2 to 0.7 eV under the highest, and with nitrogen can put it further. Its conduction edge passes over up to as many empty levels that are spread over fewer than ten atoms.", "run_times": ["r²SCAN and HSE06 on the channel's crystal in our DFT code (8 atoms): 279 s on 16 vCPUs (AMD EPYC).", "melt, quench and vibrations of the glass with PET-MAD, 6 runs (102 atoms): 2,140 to 2,190 s each on 4 vCPUs (AMD EPYC).", "r²SCAN relaxation of the glass in our DFT code, 6 runs (102 atoms): 198 to 529 s each on 16 vCPUs (AMD EPYC, Intel Xeon).", "levels of the glass in our DFT code, once with HSE06 and twice with dielectric-dependent PBE0, 6 runs (102 atoms): 435 to 1,007 s each on 16 vCPUs (AMD EPYC, Intel Xeon).", "melt and quench of the insulator on the channel with PET-MAD, 10 runs (238 atoms): 648 to 1,437 s each on 16 vCPUs (AMD EPYC, Intel Xeon).", "r²SCAN relaxation of the stack in our DFT code, 10 runs (238 atoms): 270 to 818 s each on 16 vCPUs (AMD EPYC, Intel Xeon)."]}